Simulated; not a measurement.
{"formula": "Ag3GaAl3", "space_group": "P6_3/m", "property": "orbital make-up of the electronic states", "method": {"name": "r²SCAN, with Löwdin's projections of the states", "program": "our DFT code", "known_error": "In our tests on 61 crystals, our DFT code and VASP agreed within 0.05 eV on a centre and 1 point on a share nine times in ten, but another choice of orbitals often changes a share by 10 to 60% of itself, and typically moves a centre by 0.1 eV, or by 0.3 for an early metal's d and 0.7 for a metal's p."}, "notes": ["Our DFT code projects the states on free atoms' orbitals, made orthogonal by Löwdin's method, and our own script averages over energy, so counts and shares are approximate.", "A shell's centre is the mean energy of the middle 80% of its filled states, over all its element's atoms, and its marks are the means around their 10% and 90% points. Its count includes its share of the bonds, so a formally empty shell has one too.", "Energies are from the Fermi level, and states are counted down to −12 eV, or −17 for Ga 4s, Ga 4p and Al 3p. A shell may have gaps between its marks, so its centre is a mean and needn't be a level. Weight in a distant band can pull a mark far out, and the centre too.", "Densities of states are of both spins, and are converged to about 5%, except beside narrow peaks and in dips. Those at the Fermi level are averaged over about 0.1 eV, so beside a steep edge they take in its tail."], "caution": "Some of these results are doubtful; see the notes after them.", "values": {"filled_shells": {"Ag 4d": {"electrons_per_atom": 9.7, "centre_eV": -5.8, "lower_mark_eV": -6.9, "upper_mark_eV": -4.4}, "Ga 4s": {"electrons_per_atom": 1.3, "centre_eV": -6.29, "lower_mark_eV": -9.5, "upper_mark_eV": -0.8}, "Ga 4p": {"electrons_per_atom": 2.5, "centre_eV": -3.84, "lower_mark_eV": -7.6, "upper_mark_eV": -0.8}, "Al 3p": {"electrons_per_atom": 2.2, "centre_eV": -4.58, "lower_mark_eV": -8.7, "upper_mark_eV": -1.0}}, "states_at_the_fermi_level_per_eV_per_atom": 0.35, "mean_states_per_eV_per_atom_in_ranges_from_the_fermi_level": {"−1.5 to 0 eV": 0.28, "−0.3 to 0 eV": 0.38, "0 to 0.3 eV": 0.32, "0 to 1.5 eV": 0.35}, "shares_at_the_fermi_level_percent": {"Al 3p": 30, "Ga 4s": 11, "Ga 4p": 10, "Ag 4d": 9, "the rest": 41}, "states_at_the_fermi_level_per_eV_per_atom_of_its_element": {"Ag 4d": 0.074, "Ga 4s": 0.26, "Ga 4p": 0.25, "Al 3p": 0.24}}, "structure": {"cell": {"a": 7.459, "c": 4.84}, "sites": [["Ag", "6h", 0.4638, 0.0897, 0.25], ["Ga", "2c", "1/3", "2/3", 0.25], ["Al", "6h", 0.046, 0.8092, 0.25]], "relaxed_in": "r²SCAN", "starting_structure": "a calculated one from the Alexandria database"}, "ground_state": {"method": "r²SCAN", "program": "our DFT code", "energy_above_hull_meV_per_atom": 95, "magnetic_order": "none"}, "notes_on_the_results": {"notes": ["Within 1.5 eV of the Fermi level the density of states, per eV and atom and averaged over about 0.1 eV, is highest (0.41) at −0.15 eV. Within 1.5 eV of the Fermi level it is lowest (0.22) at −1.00 eV.", "The rest of the states lies in shells that aren't named, such as most elements' outer s, or in no orbital, as between the atoms. At the Fermi level it is so large that the named shells are a poor description. Most metals' empty p shells aren't projected on, so their neighbours' counts and shares take in part of that weight."]}, "run_times": {"this_property": ["Our DFT code, r²SCAN single point with density of states (14 atoms, 288 k-points, 1,400-point k-mesh for the density of states): 22 s on 16 vCPUs (AMD EPYC)."]}}